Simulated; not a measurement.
{"material": "amorphous Hf₆₃Lu₁₉Zr₁₀Ta₈ oxide", "family": "amorphous high-κ oxides", "design": {"base": "Hf", "second": "Lu", "second_percent": 19, "third": "Ta", "third_percent": 8, "fourth": "Zr", "fourth_percent": 10, "nitrogen": 0}, "nominal_atomic_percent": {"Hf": 21.39, "Lu": 6.45, "O": 66.04, "Ta": 2.72, "Zr": 3.4}, "method": "One cell of this glass, which learned potentials quenched from the melt and DFT then relaxed. One cell's values scatter about the glass's. Springs kept the hot anions from pairing. So fast a quench leaves more disorder than a real glass has, and the composition may really crystallise or unmix. VASP then calculated the cells in r²SCAN+rVV10 at one k-point, without spin. A cell counts as relaxed if no force is over 0.15 eV/Å. A learned potential proposes how the ions follow a strain or a field, and directions in which it slides are pinned. That can leave one cell's modulus a fifth too high. The moduli are Voigt's averages, an upper bound. Neighbours are counted within 1.32 times the cation's usual distance to its three nearest anions, and their means are over the cations. The mean bond length averages each kind of bond's median. The formation energy is from the elements' crystals and molecules, whose runs had their own cutoff and k-meshes, with no correction. The electrons' responses are plain r²SCAN's. The spectrum is of independent electrons on a finer mesh, with the empty bands raised by HSE06's shift. Tauc's line is fitted where α is 30,000 to 200,000 per cm, and no gap is given where it ends well below the cells' lowest transitions. The index is at 633 nm, from ε∞ in a finite field, with that spectrum's dispersion.", "check_against_measurements": {"summary": "Against measurements on dense films and bulk glasses of oxides and oxynitrides, this method's mean error, and its root-mean-square error in a change, were: density 1% low and 5% (45 cases); Young's modulus 18% low and 21% (29 cases); index 1% high and 3% (34 cases); dielectric constant κ 3% low and 37% (76 cases); Tauc gap 13% low and 23% (31 cases, and 1 with no value). Over amorphous materials of all sorts, they were 1% high and 2% for 50 bond lengths, and 1% high and 13% for 53 coordination numbers. No formation energy or thermal conductivity was compared.", "properties": {"density": {"bar": "met", "least_change_taken_as_resolved": "12%"}, "Young's modulus": {"bar": "missed, with an error in a change of 21% (23% among films), against a bar of 11% and 64% for predicting no change", "least_change_taken_as_resolved": "26%"}, "refractive index": {"bar": "missed, with an error in a change of 4.1% among films, against a bar of 3.5% and 19% for predicting no change", "least_change_taken_as_resolved": "7%"}, "dielectric constant κ": {"bar": "missed, with an error in a change of 37% (45% among films), against a bar of 15% and 90% for predicting no change", "least_change_taken_as_resolved": "57%"}, "Tauc gap": {"bar": "missed, with an error in a change of 23%, against a bar of 9% and 39% for predicting no change", "least_change_taken_as_resolved": "26%"}, "mean bond length": {"bar": "missed, with an error in a change of 2.7% among films, against a bar of 2% and 22% for predicting no change", "least_change_taken_as_resolved": "4%"}, "mean coordination number": {"bar": "missed, with an error in a change of 13% (15% among films), against a bar of 10% and 69% for predicting no change", "least_change_taken_as_resolved": "17%"}}}, "atoms_in_the_cell": {"Hf": 21, "Lu": 7, "O": 66, "Ta": 3, "Zr": 3}, "density_g_per_cm3": 8.588, "youngs_modulus_gpa": 119.24, "mean_coordination": 5.941, "mean_bond_length_angstrom": 2.099, "formation_energy_ev_per_atom": -3.65, "bulk_modulus_gpa": 111.586, "shear_modulus_gpa": 45.102, "failures": [], "structure_from_the_learned_potential": {"cubic_cell_side_angstrom": 11.011, "positions_angstrom": {"Hf": [[3.299, 7.931, 4.613], [7.394, 6.782, 10.707], [5.866, 9.12, 1.8], [4.985, 6.079, 2.472], [2.349, 3.979, 0.775], [1.876, 4.916, 4.699], [3.485, 7.036, 10.541], [2.443, 9.695, 1.989], [9.656, 4.399, 7.264], [7.279, 4.86, 4.625], [10.954, 7.626, 4.242], [3.756, 3.944, 8.222], [10.346, 0.319, 4.066], [0.907, 10.198, 6.755], [5.119, 1.721, 0.462], [1.387, 2.357, 6.486], [6.747, 1.063, 3.877], [6.378, 2.495, 6.938], [2.325, 1.324, 9.823], [8.585, 3.057, 10.002], [2.195, 1.742, 3.04]], "Lu": [[1.278, 9.206, 9.861], [10.518, 4.095, 2.45], [7.274, 3.904, 1.559], [8.906, 7.684, 7.244], [7.003, 8.366, 4.698], [5.023, 9.849, 9.613], [10.534, 0.983, 0.878]], "O": [[3.37, 0.11, 3.25], [3.258, 8.495, 9.089], [5.625, 4.471, 7.141], [8.554, 4.675, 3.119], [6.061, 6.403, 5.101], [0.875, 8.435, 7.808], [4.116, 5.952, 8.816], [8.535, 5.026, 10.797], [7.229, 9.779, 9.448], [3.431, 5.962, 3.915], [6.699, 10.138, 3.296], [7.375, 0.787, 7.494], [1.797, 3.897, 2.727], [2.41, 2.792, 4.824], [4.265, 0.842, 9.845], [1.517, 6.893, 5.571], [3.561, 3.336, 10.227], [1.235, 0.042, 8.674], [2.516, 0.639, 6.417], [11.006, 0.989, 5.993], [5.423, 1.002, 5.39], [10.514, 9.937, 10.911], [3.974, 7.242, 6.541], [10.958, 9.632, 5.002], [0.177, 5.619, 3.861], [9.618, 9.769, 7.652], [10.241, 6.152, 8.022], [1.585, 6.353, 9.56], [6.399, 1.957, 2.145], [5.422, 10.738, 0.718], [6.643, 2.775, 10.642], [6.476, 7.399, 2.799], [4.847, 10.256, 7.552], [9.257, 2.769, 0.979], [7.077, 2.939, 5.092], [2.554, 9.345, 5.9], [8.305, 5.461, 6.284], [2.265, 10.705, 0.152], [3.52, 5.623, 1.034], [0.498, 4.885, 0.652], [2.16, 8.169, 0.564], [1.955, 2.735, 8.338], [9.11, 7.768, 5.094], [8.532, 0.735, 4.528], [6.919, 8.198, 6.798], [6.191, 5.607, 0.794], [3.548, 2.373, 1.62], [9.549, 7.412, 10.65], [1.689, 8.437, 3.414], [7.653, 8.612, 0.832], [0.074, 3.852, 6.006], [4.888, 9.205, 4.952], [10.303, 3.874, 9.185], [7.166, 6.665, 8.8], [5.849, 4.479, 3.154], [9.419, 10.519, 2.208], [2.522, 4.799, 6.789], [10.229, 7.8, 2.356], [1.201, 2.218, 0.274], [5.275, 7.988, 10.955], [4.578, 2.261, 7.634], [8.062, 3.262, 7.997], [4.098, 8.359, 2.533], [9.218, 1.083, 9.855], [10.977, 2.082, 3.168], [0.954, 0.042, 2.497]], "Ta": [[4.145, 10.66, 5.978], [9.492, 8.934, 1.126], [8.439, 10.846, 8.618]], "Zr": [[2.284, 6.94, 7.589], [5.767, 6.518, 7.195], [10.64, 5.746, 10.064]]}}, "structure_relaxed_by_dft": {"cubic_cell_side_angstrom": 10.98, "positions_angstrom": {"Hf": [[3.296, 7.884, 4.622], [7.376, 6.788, 10.676], [5.858, 9.109, 1.78], [4.96, 6.087, 2.459], [2.345, 3.954, 0.783], [1.875, 4.88, 4.694], [3.483, 6.998, 10.505], [2.454, 9.656, 2.003], [9.628, 4.375, 7.224], [7.238, 4.869, 4.607], [10.931, 7.59, 4.221], [3.763, 3.942, 8.212], [10.306, 0.325, 4.079], [0.874, 10.151, 6.736], [5.094, 1.741, 0.427], [1.402, 2.343, 6.494], [6.71, 1.096, 3.849], [6.336, 2.471, 6.894], [2.32, 1.314, 9.799], [8.546, 3.062, 9.946], [2.191, 1.728, 3.051]], "Lu": [[1.266, 9.185, 9.844], [10.481, 4.091, 2.433], [7.25, 3.916, 1.537], [8.889, 7.652, 7.246], [6.976, 8.387, 4.691], [4.999, 9.808, 9.563], [10.476, 1.009, 0.901]], "O": [[3.371, 0.099, 3.332], [3.242, 8.454, 9.05], [5.629, 4.445, 7.139], [8.524, 4.697, 3.114], [6.032, 6.407, 5.098], [0.828, 8.396, 7.806], [4.15, 5.936, 8.804], [8.524, 5.036, 10.759], [7.22, 9.715, 9.442], [3.426, 5.933, 3.91], [6.649, 10.141, 3.285], [7.32, 0.776, 7.499], [1.803, 3.872, 2.729], [2.414, 2.774, 4.827], [4.258, 0.842, 9.774], [1.502, 6.855, 5.556], [3.594, 3.296, 10.225], [1.226, 0.054, 8.644], [2.472, 0.615, 6.374], [10.964, 0.991, 5.986], [5.412, 1.004, 5.37], [10.475, 9.949, 10.876], [3.963, 7.187, 6.525], [10.939, 9.596, 4.975], [0.18, 5.592, 3.852], [9.601, 9.767, 7.604], [10.258, 6.116, 7.977], [1.623, 6.278, 9.531], [6.362, 1.968, 2.105], [5.38, 10.713, 0.7], [6.608, 2.802, 10.566], [6.473, 7.385, 2.792], [4.822, 10.242, 7.506], [9.2, 2.786, 0.975], [7.046, 2.938, 5.057], [2.543, 9.273, 5.933], [8.268, 5.462, 6.278], [2.297, 10.673, 0.164], [3.507, 5.6, 1.033], [0.509, 4.873, 0.642], [2.155, 8.132, 0.57], [1.953, 2.753, 8.349], [9.093, 7.755, 5.081], [8.486, 0.728, 4.528], [6.89, 8.201, 6.797], [6.159, 5.618, 0.772], [3.533, 2.336, 1.621], [9.543, 7.42, 10.589], [1.697, 8.405, 3.415], [7.64, 8.587, 0.848], [0.085, 3.83, 5.979], [4.866, 9.16, 4.938], [10.272, 3.857, 9.144], [7.188, 6.644, 8.769], [5.819, 4.48, 3.143], [9.403, 10.467, 2.237], [2.536, 4.765, 6.767], [10.241, 7.748, 2.326], [1.194, 2.214, 0.287], [5.273, 7.964, 10.917], [4.512, 2.25, 7.559], [8.04, 3.239, 7.946], [4.101, 8.327, 2.523], [9.173, 1.097, 9.832], [10.92, 2.07, 3.144], [0.973, 0.038, 2.502]], "Ta": [[4.109, 10.637, 5.925], [9.483, 8.899, 1.119], [8.412, 10.809, 8.605]], "Zr": [[2.268, 6.924, 7.565], [5.762, 6.497, 7.191], [10.618, 5.72, 10.021]]}}, "run_times": ["melt and quench on the learned potential PET-MAD-S 1.6 (with VASP's single points, to correct its pressure), 6 runs (97 to 103 atoms): 6,961 to 12,573 s each on 4 vCPUs (AMD EPYC).", "r²SCAN+rVV10 relaxation in VASP, 6 runs (97 to 103 atoms): 1,513 to 3,397 s each on 16 vCPUs (AMD EPYC, Intel Xeon).", "r²SCAN response to a field in VASP, 4 runs (97 to 103 atoms): 2,583 to 4,233 s each on 16 vCPUs (AMD EPYC).", "r²SCAN+rVV10 force constants in VASP, 4 runs (97 to 103 atoms): 841 to 1,704 s each on 16 vCPUs (AMD EPYC).", "r²SCAN+rVV10 elastic constants in VASP, 6 runs (97 to 103 atoms): 1,277 to 2,294 s each on 16 vCPUs (AMD EPYC, Intel Xeon).", "HSE06 levels in VASP, 4 runs (97 to 103 atoms): 451 to 642 s each on 16 vCPUs (AMD EPYC, Intel Xeon).", "r²SCAN optical spectrum in VASP, 4 runs (97 to 103 atoms): 885 to 1,385 s each on 16 vCPUs (AMD EPYC, Intel Xeon)."]}